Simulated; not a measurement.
{"formula": "Cs2TaF7", "space_group": "C2/c", "property": "orbital make-up of the electronic states", "method": {"name": "r²SCAN, with Löwdin's projections of the states", "program": "our DFT code", "known_error": "In our tests on 61 crystals, our DFT code and VASP agreed within 0.05 eV on a centre and 1 point on a share nine times in ten, but another choice of orbitals often changes a share by 10 to 60% of itself, and typically moves a centre by 0.1 eV, or by 0.3 for an early metal's d and 0.7 for a metal's p."}, "notes": ["Our DFT code projects the states on free atoms' orbitals, made orthogonal by Löwdin's method, and our own script averages over energy, so counts and shares are approximate.", "A shell's centre is the mean energy of the middle 80% of its filled states, over all its element's atoms, and its marks are the means around their 10% and 90% points. Its count includes its share of the bonds, so a formally empty shell has one too.", "What a shell has below the lowest energy that is counted, as in the 2s bands of N, O and F, is left out, so its count can be short.", "Energies are from the valence-band top, and states are counted down to −12 eV, or −17 for Cs 5p. A shell may have gaps between its marks, so its centre is a mean and needn't be a level. Weight in a distant band can pull a mark far out, and the centre too.", "The shares of the highest filled and the lowest empty state are means over any states that are degenerate with them. Those within 0.3 eV can differ, since a flatter band nearby can outweigh that state.", "The rest of the states lies in shells that aren't named, such as most elements' outer s, or in no orbital, as between the atoms. Most metals' empty p shells aren't projected on, so their neighbours' counts and shares take in part of that weight.", "The empty d shell of Cs isn't projected on, so the other atoms' shares take in part of that weight.", "These states are calculated without spin–orbit coupling, which would split Cs 5p and Ta 5d.", "The remaining notes are on the crystal's structure and ground state.", "The gap of a halide in r²SCAN is typically 25 to 35% too narrow, by our tests."], "caution": "The crystal's structure or ground state is in some doubt; see the notes after the results.", "values": {"filled_shells": {"Cs 5p": {"electrons_per_atom": 6.0, "centre_eV": -4.49, "lower_mark_eV": -4.9, "upper_mark_eV": -2.9}, "Ta 5d": {"electrons_per_atom": 2.0, "centre_eV": -3.34, "lower_mark_eV": -4.2, "upper_mark_eV": -2.9}, "F 2p": {"electrons_per_atom": 5.6, "centre_eV": -1.69, "lower_mark_eV": -3.6, "upper_mark_eV": -0.3}}, "shares_within_0.3_eV_of_the_valence_band_top_percent": {"F 2p": 98, "the rest": 2}, "shares_within_0.3_eV_of_the_conduction_band_bottom_percent": {"Ta 5d": 73, "F 2p": 20, "the rest": 7}, "shares_of_the_highest_filled_state_percent": {"F 2p": 99, "the rest": 1}, "shares_of_the_lowest_empty_state_percent": {"Ta 5d": 73, "F 2p": 19, "the rest": 8}}, "structure": {"cell": {"a": 15.073, "b": 6.995, "c": 9.559, "beta": 131.72}, "sites": [["Cs", "8f", 0.1713, 0.0267, 0.2422], ["Ta", "4e", 0, 0.5568, 0.25], ["F", "4e", 0, 0.8455, 0.25], ["F", "8f", 0.0709, 0.3737, 1.0029], ["F", "8f", 0.0981, 0.3308, 0.3974], ["F", "8f", 0.1491, 0.3881, 0.81]], "relaxed_in": "r²SCAN", "starting_structure": "a calculated one from the Alexandria database"}, "ground_state": {"method": "r²SCAN", "program": "our DFT code", "energy_above_hull_meV_per_atom": 27, "magnetic_order": "none"}, "notes_on_the_results": {"notes": ["The highest energy at which Cs 5p holds most of the states is −4.24 eV, and the next band begins 0.45 eV above that.", "The remaining notes are on the crystal's structure and ground state.", "The crystal's relaxation moved far from the starting structure.", "The crystal lies 27 meV per atom above another structure of this formula, one built by analogy with a form of K₂TaF₇, in space group Pnma."]}, "run_times": {"this_property": ["Our DFT code, r²SCAN single point with density of states (20 atoms, 5×5×5 k-mesh, 10×10×10 k-mesh for the density of states): 58 s on 16 vCPUs (AMD EPYC)."]}}